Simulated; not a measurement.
{"formula": "TlCoCl3", "space_group": "P6_3/mmc", "property": "altermagnetism and spin splitting", "method": {"name": "r²SCAN+U (U = 2.3 eV on Co)", "program": "dft", "known_error": "Its classing of a given order agreed with a second analysis for all 137 antiferromagnets in our tests, so it is as sure as the calculated order and structure."}, "notes": ["These values belong to the calculated collinear order, which may well not be the real one, and another order would have others.", "The values leave out spin–orbit coupling.", "The remaining notes are on the crystal's structure and ground state.", "A real form can lie above another if it is made at high pressure or temperature. DFT can also misrank two forms, as r²SCAN puts rutile above anatase, and hcp Co above bcc.", "In our tests on five chlorides and bromides, the gap in r²SCAN with a U was up to 1.5 eV too narrow.", "r²SCAN+U can choose the wrong magnetic order, or give one to a crystal that really has none."], "caution": "Some of these results are doubtful; see the notes after them.", "values": {"is_altermagnet": false, "largest_spin_moment_within_a_sphere_μB": 2.66, "best_other_order_less_best_altermagnet_meV_per_magnetic_atom": -0.4}, "structure": {"cell": {"a": 6.941, "c": 5.931}, "sites": [["Tl", "2c", "1/3", "2/3", 0.25], ["Co", "2a", 0, 0, 0], ["Cl", "6h", 0.8379, 0.6758, 0.25]], "relaxed_in": "r²SCAN+U (U = 2.3 eV on Co)", "starting_structure": "a calculated one from the Materials Project"}, "ground_state": {"method": "r²SCAN+U", "program": "dft", "energy_above_hull_meV_per_atom": 14, "magnetic_order": "antiferromagnetic"}, "notes_on_the_results": {"notes": ["In the calculated order, spins are opposed in all of the Co–Co pairs at 2.97 Å. The real crystal's pattern can be another.", "It isn't an altermagnet, since a translation takes one spin's atoms to the other's, which makes the two spins' bands the same at every k-point. Of the orders that were searched, the best altermagnet lies within 0.5 meV per Co of it, which is too close to rank. That compares the best order of each sort on the structure and k-points of the search's rougher runs, and so leaves out what each gains by relaxing. The two oppose about the same shares of the near pairs of spins, so a list of orders by those shares may show them as one.", "The remaining notes are on the crystal's structure and ground state.", "The crystal lies 14 meV per atom above another structure of this formula, one from the Materials Project in space group Pbca."]}}